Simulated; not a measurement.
{"formula": "ScRhZn4", "space_group": "F-43m", "property": "surface energy and band edges", "of": {"face": "(1 1 1)", "terminations": ["3 Zn, with Rh at 1.51 Å beneath it as cut", "Sc, with Zn at 0.52 Å beneath it as cut"]}, "method": {"name": "r²SCAN on a slab, with HSE06 for the band edges that are marked so", "program": "dft", "known_error": "In our tests on ten faces, ionisation energies were on average 0.4 eV off in HSE06 and 0.8 in r²SCAN, and up to 1.1 and 1.7 too low (MgO), and seven faces' affinities 0.3 and 0.4 eV off on average, and up to 0.9 and 1.2; the surface energy is untested."}, "notes": ["The band edges given are the crystal's own.", "The surface stress is rough: in our test on one face of a metal, it went from 0.8 to 1.9 N/m with the mesh and the thickness.", "The cut breaks 28.2 Sc–Zn (2.91 Å), 14.1 Rh–Zn (2.90 Å), 14.1 Zn–Zn (2.49 Å) and 4.7 Sc–Rh (3.03 Å) bonds per nm², for the two new faces together.", "The slab's two sides differ, so its energy and stress are their means, and any pair of numbers is in the order of the terminations.", "The slab is bare and stoichiometric. A learned potential (PET-OMat) chose its cut and starting positions, from which r²SCAN relaxed it, with its middle held. A reconstruction may have been missed.", "The remaining notes are on the crystal's structure and ground state.", "In an intermetallic compound, boride, carbide or silicide of a transition metal, the gap in r²SCAN can be too wide as well as too narrow."], "caution": "Some of these results are doubtful; see the notes after them.", "values": {"mean_surface_energy_J_per_m2": 1.59, "ionisation_energy_eV": [4.06, 3.36], "electron_affinity_eV": [3.58, 2.89], "ionisation_energy_hse06_eV": [3.92, 3.35], "electron_affinity_hse06_eV": [3.37, 2.8], "work_function_eV": [4.35, 3.65], "mean_tensile_surface_stress_averaged_over_directions_N_per_m": 2.6, "outer_atoms_move_out_from_slab_middle_A": [{"Zn": 0.12}, {"Sc": -0.13}]}, "structure": {"cell": {"a": 7.007}, "sites": [["Sc", "4a", 0, 0, 0], ["Rh", "4c", 0.25, 0.25, 0.25], ["Zn", "16e", 0.6243, 0.6243, 0.6243]], "relaxed_in": "r²SCAN", "starting_structure": "a calculated one from the Alexandria database", "slab": {"atoms": 36, "thickness_A": 24.3, "surface_cell": {"a": 4.95, "b": 4.95, "gamma": 120.0}}}, "ground_state": {"method": "r²SCAN", "program": "dft", "energy_above_hull_meV_per_atom": 0, "magnetic_order": "none"}, "notes_on_the_results": {"notes": ["The slab has no gap, because its faces have states of their own or charge passes between them. Moments or a larger reconstruction could open a gap and lower the energy.", "In the slab's middle the Fermi level lies 0.3 eV under the crystal's gap. In a thick crystal, charge would pass between the face and the inside and bend the bands, so the ionisation energy and the affinity may be too low by about as much.", "The band edges in HSE06 rest on its gap for the crystal, of 0.55 eV. In our tests on eight semiconductors of Ru or Ir, HSE06's gaps were 0.3 eV wider than measured on average, and r²SCAN's were the nearer in six.", "HSE06 was run on a mesh that is coarse for a slab with no gap, so its band edges are less sure."]}, "run_times": {"this_property": ["The learned potential PET-OMat, first guess at the structure, which DFT may not use (6 atoms): 11 s on 4 vCPUs (AMD EPYC).", "The learned potential PET-OMat, screening and relaxations of candidate slabs, 3 runs (at most 128 atoms): from 32 s (1 face) to 3.8 min (7 faces) on 16 vCPUs, summing to 4.9 min.", "r²SCAN single point, 19 runs: from 26 s (36 atoms, 36 k-points, cell with vacuum) to 9.2 min (96 atoms, 48 k-points, cell with vacuum) on 16 vCPUs (Intel Xeon), summing to 34 min.", "r²SCAN single point, 10 runs: from 13 s (6 atoms, 324 k-points) to 3.0 min (6 atoms, 2,376 k-points) on 4 vCPUs (Intel Xeon), summing to 9.7 min.", "r²SCAN relaxation in a fixed cell, 15 runs (cell with vacuum): from 16 s (24 atoms, 25 k-points, 6 steps) to 5.6 min (96 atoms, 24 k-points, 5 steps) on 16 vCPUs (Intel Xeon), summing to 23 min.", "HSE06 single point with band energies (6 atoms, 6×6×6 k-mesh, bands at 2 k-points): 24 s on 16 vCPUs (AMD EPYC).", "r²SCAN single point with band energies (6 atoms, 6×6×6 k-mesh, bands at 1 k-point): 5 s on 4 vCPUs (Intel Xeon).", "HSE06 single point, 5 runs (cell with vacuum): from 81 s (24 atoms, 25 k-points) to 6.2 min (60 atoms, 9 k-points) on 16 vCPUs (Intel Xeon), summing to 15 min.", "Together these used 21 vCPU-hours.", "These runs were for 5 cuts of its faces together."]}}